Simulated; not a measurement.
{"formula": "RbTbSe2", "space_group": "R-3m", "property": "relaxed structure and ground state", "method": {"name": "HSEsol", "program": "our DFT code", "in_general": "The crystal is relaxed with density functional theory in our DFT code, a plane-wave PAW code, using HSEsol, a hybrid of PBEsol with a quarter of exact exchange at short range, with spin. DFT starts from a learned potential's guess (PET-MAD or PET-OMat) where that lies near the starting structure, and from the starting structure too where the guess goes far. A few collinear magnetic orders are tried wherever a moment survives, and the relaxation keeps the starting symmetry unless such an order lowers it. All this is at 0 K, for perfectly ordered crystals, without zero-point energy, spin–orbit coupling, a Hubbard U or long-range dispersion forces. Here r²SCAN relaxes each crystal first and searches its magnetic orders. HSEsol then relaxes it again on a coarser k-mesh, and its energy is corrected to the usual mesh by the change that r²SCAN shows between the two. In HSE06, where we tested it, that leaves an error of about 2 meV per atom in an insulator, and up to 20 in a metal. Where both functionals give a crystal no moments and a gap of over 0.15 eV, and r²SCAN shows that the coarser mesh displaces its structure, that is corrected in the same way.", "caveats": ["Holding 4f in the core can leave false steps in formation energy against La and Lu, which keep it in the valence. We haven't measured them in HSEsol. A frozen 4f shell overstates the lanthanides' contraction. In our r²SCAN tests against measured cells, insulators' volumes were typically 2% too large with Pr or Nd and 1 to 2% too small with Dy to Tm, against 0.5% too large with Y, La or Lu.", "HSEsol keeps HSE06's screening length, which HSE06's authors chose partly by its agreement with 13 solids' measured band gaps, and this crystal may have been among them.", "Our PAW files hold the 4f electrons of Tb in the core, as those of a trivalent ion, so its 4f moments and levels are left out unless a method treats that shell by name."]}, "notes": ["Tb is calculated as trivalent, with its 4f electrons held in the core, so their moment and levels are left out. Its PAW file is pslibrary's, regenerated by Quantum ESPRESSO 7.5's atomic code with an added f projector that was set by agreement with VASP.", "Holding 4f in the core can leave false steps in formation energy against La and Lu, which keep it in the valence. We haven't measured them in HSEsol. A frozen 4f shell overstates the lanthanides' contraction. In our r²SCAN tests against measured cells, insulators' volumes were typically 2% too large with Pr or Nd and 1 to 2% too small with Dy to Tm, against 0.5% too large with Y, La or Lu."], "structure": {"cell": {"a": 4.191, "c": 23.571}, "sites": [["Rb", "3a", 0, 0, 0], ["Tb", "3b", 0, 0, 0.5], ["Se", "6c", 0, 0, 0.2324]], "relaxed_in": "HSEsol", "starting_structure": "a measured one from the Crystallography Open Database", "before_relaxation": {"space_group": "R-3m", "cell": {"a": 4.22, "c": 23.631}, "sites": [["Rb", "3a", 0, 0, 0], ["Tb", "3b", 0, 0, 0.5], ["Se", "6c", 0, 0, 0.2327]]}}, "values": {"volume_Å3_per_atom": 29.87, "density_g_per_cm3": 5.59, "formation_energy_eV_per_atom": -1.971, "band_gap_eV": 2.59, "least_direct_gap_eV": 3.42, "magnetic_order_without_4f_moments": "none"}, "measured": ["Measured at 153 K: a = 4.220 Å and c = 23.631 Å (Deng et al., Inorganic Chemistry, 2002; COD 4318775). The relaxed volume is 1.6% smaller. In the measured cell, the relaxed fractional coordinates put every atom within 0.01 Å of its measured place."], "notes_on_the_results": {"notes": ["Relaxed RbTbSe₂: space group R-3m, 4 atoms in the primitive cell, 29.87 Å³ per atom, 5.59 g/cm³", "Neighbours: Rb has 6 Se at 3.39 Å [RbSe₆ octahedron, angles 76 to 104°]. Tb has 6 Se at 2.87 Å [TbSe₆ octahedron, angles 86 to 94°]. Se has 3 Tb at 2.87 Å and 3 Rb at 3.39 Å.", "Formation energy: −1.971 eV per atom, from bcc Rb (space group Im-3m), hcp Tb (space group P6_3/mmc, with weak ferromagnetic 5d moments in HSEsol) and trigonal Se (space group P3_121).", "Magnetism: no moments. Tb's 4f moment is left out, since its 4f electrons are held in the core.", "r²SCAN had relaxed the crystal to 30.86 Å³ per atom.", "Band gap (HSEsol): 2.59 eV, indirect, from Γ to the zone-boundary point k = (0, 0.5, 1). The least direct gap is 3.42 eV, at the zone-boundary point k = (0, 0.5, 1). On this structure r²SCAN's gap is 2.24 eV, and its least direct gap is 2.99 eV. Here k is in the reciprocal axes of the conventional cell."]}, "run_times": {"this_calculation": ["Our DFT code, r²SCAN single point, 4 runs (4 atoms): from 5 s (49 k-points) to 7 s (392 k-points) on 4 vCPUs (AMD EPYC), summing to 26 s.", "Our DFT code, r²SCAN relaxation (4 atoms, 100 k-points, 5 steps): 10 s on 4 vCPUs (AMD EPYC).", "Our DFT code, HSEsol relaxation (4 atoms, 49 k-points, 5 steps): 1.9 min on 16 vCPUs (AMD EPYC).", "Our DFT code, r²SCAN single point with band energies, 2 runs (4 atoms, 100 k-points): 4 s (bands at 8 k-points) and 6 s (bands at 68 k-points) on 4 vCPUs (AMD EPYC).", "Our DFT code, HSEsol single point (4 atoms, 100 k-points): 18 s on 16 vCPUs (Intel Xeon).", "Together these used 38 vCPU-minutes."]}}